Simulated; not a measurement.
{"series": "Sn through openings in monolayer 1T-HfSe₂", "what_changes": "the opening", "about": "These values are gathered from the members' own records, and the series may have further members that aren't given here. A pair of members is compared in the methods that have both. The methods disagree on it if two put it in opposite orders, each by more than any stated margin, and it's otherwise too close to tell if one is within that margin. Signs are counted likewise. A percentage is null where the mean size is within the margin. Agreement between methods doesn't show that they're right.", "quantities": [{"quantity": "the barrier for one neutral atom to pass through, from where it lands on the upper face (0 where it falls into the opening; a low one can hide a deep trap, as it leaves out the energy to get away), in eV", "methods_and_checks": ["Plane-wave PAW DFT in our DFT code, on a neutral, free-standing sheet. r²SCAN+rVV10 (in TaS₂ and NbS₂, rev-vdW-DF2) relaxed the minima and paths, which the learned potential PET-MAD-S 1.6 proposed, and the other functionals are single points at its structures. The barriers are unchecked, as we found no measured one for a metal's passage through a known opening. Against related measurements, mostly on supported sheets or bulk crystals, r²SCAN+rVV10 missed two of our marks. Taking a top under the free atom's energy plus 0.3 eV as passable, it gave 4 of 5 reported outcomes (3 of them inferred with DFT's help), but not the only one that was blocked, Au at bilayer silica. For K on graphene it gave a binding 46% (0.46 eV) stronger, and a height just over 7% lower, than those on graphite, against marks of 25% and 7%. It met our marks on 6 bond lengths in graphene's holes (1.2% off on average; 4 are EXAFS fits of N-doped carbon powders) and on adatoms' sites and magnetism (5 of 6 right, but not Co's site). The search can miss a lower path or minimum. A second one, with other random starts and twice the effort, moved 5 of 58 random cases' barriers by over 0.1 eV: one down by 0.4 eV (53%), and four up by 8 to 14%. Another learned potential led DFT to a barrier over 0.1 eV lower in 2 of 27 (by 4 to 5%), and to such a deeper minimum in 1 of 28 (by 7% of its binding). Cells about twice as large moved 10 barriers by 0.05 eV on average (1.5% of their mean, but 45% of the smallest), and their binding energies by up to 7%, though the cases that depend most on the k-mesh weren't among them. In 4 cases VASP, on the same structures, differed by up to 0.02 eV in the barrier (at most 8%) and up to 0.13 eV in the binding energy (29% of that one)."], "members": [{"member": "no defect", "note": "In r²SCAN+rVV10 the cell's moment is 2 μB at the upper landing and 0 at the top, so the barrier assumes that the spin changes freely on the way. The finer k-mesh moved r²SCAN+rVV10's binding energy from 2.24 to 1.94 eV, so it probably depends on the cell's size too. On that mesh the guest leaves a band partly filled, which at this coverage costs an energy that a lone atom wouldn't pay. The finer k-mesh moved r²SCAN+rVV10's barrier from 3.07 to 3.50 eV, so it probably depends on the cell's size too. On that mesh the guest leaves a band partly filled, which at this coverage costs an energy that a lone atom wouldn't pay.", "r²SCAN+rVV10": 3.5, "HSE06+rVV10": 3.41, "rev-vdW-DF2": 3.26, "RPBE": 3.17}, {"member": "one Se vacancy in the upper face", "note": "In r²SCAN+rVV10 the cell's moment is 2 μB at the upper landing and 0 at the top, so the barrier assumes that the spin changes freely on the way.", "r²SCAN+rVV10": 3.24, "HSE06+rVV10": 3.14, "rev-vdW-DF2": 2.98, "RPBE": 3.16}, {"member": "two Se vacancies, one in each face and as close as they can be", "note": "From above the atom can stop at a height of 2.0 Å, but a way that never rises more than 0.1 eV above that leads on to a minimum that is 0.07 eV lower, in r²SCAN+rVV10 on the coarser k-mesh. So that minimum is taken as the landing. In r²SCAN+rVV10 the cell's moment is 2 μB at the upper landing and 0 at the top, so the barrier assumes that the spin changes freely on the way. In r²SCAN+rVV10 the opening holds the atom 1.6 eV more tightly than the perfect sheet does, so getting away costs more than passing. The finer k-mesh moved r²SCAN+rVV10's binding energy from 3.02 to 3.56 eV, so it probably depends on the cell's size too. On that mesh the guest leaves a band partly filled, which at this coverage costs an energy that a lone atom wouldn't pay. The finer k-mesh moved r²SCAN+rVV10's barrier from 0.21 to 0.41 eV, so it probably depends on the cell's size too. On that mesh the guest leaves a band partly filled, which at this coverage costs an energy that a lone atom wouldn't pay. ", "r²SCAN+rVV10": 0.41, "HSE06+rVV10": 0.43, "rev-vdW-DF2": 0.22, "RPBE": 0.31}], "agreement": {"margin": 0.1, "all methods": {"on_each_member's_sign": {"agree": 3, "disagree": 0}, "on_each_pair's_order": {"disagree": 0, "too_close_to_tell": 1}}, "HSE06+rVV10 against r²SCAN+rVV10": {"on_each_member's_sign": {"agree": 3, "disagree": 0}, "on_each_pair's_order": {"agree": 3, "disagree": 0}, "mean_difference": -0.0567, "mean_absolute_difference_as_percent_of_the_mean_size": 2.9, "mean_absolute_difference_in_changes_between_members_as_percent_of_their_mean_size": 3.9}, "rev-vdW-DF2 against r²SCAN+rVV10": {"on_each_member's_sign": {"agree": 3, "disagree": 0}, "on_each_pair's_order": {"agree": 3, "disagree": 0}, "mean_difference": -0.23, "mean_absolute_difference_as_percent_of_the_mean_size": 9.7, "mean_absolute_difference_in_changes_between_members_as_percent_of_their_mean_size": 2.3}, "RPBE against r²SCAN+rVV10": {"on_each_member's_sign": {"agree": 3, "disagree": 0}, "on_each_pair's_order": {"disagree": 0, "too_close_to_tell": 1}, "mean_difference": -0.17, "mean_absolute_difference_as_percent_of_the_mean_size": 7.1, "mean_absolute_difference_in_changes_between_members_as_percent_of_their_mean_size": 8.1}}}, {"quantity": "the atom's binding energy in the deepest minimum that was found at the opening with the sheet's atoms in their places, from the free atom (positive where it binds), in eV", "methods_and_checks": ["Plane-wave PAW DFT in our DFT code, on a neutral, free-standing sheet. r²SCAN+rVV10 (in TaS₂ and NbS₂, rev-vdW-DF2) relaxed the minima and paths, which the learned potential PET-MAD-S 1.6 proposed, and the other functionals are single points at its structures. The barriers are unchecked, as we found no measured one for a metal's passage through a known opening. Against related measurements, mostly on supported sheets or bulk crystals, r²SCAN+rVV10 missed two of our marks. Taking a top under the free atom's energy plus 0.3 eV as passable, it gave 4 of 5 reported outcomes (3 of them inferred with DFT's help), but not the only one that was blocked, Au at bilayer silica. For K on graphene it gave a binding 46% (0.46 eV) stronger, and a height just over 7% lower, than those on graphite, against marks of 25% and 7%. It met our marks on 6 bond lengths in graphene's holes (1.2% off on average; 4 are EXAFS fits of N-doped carbon powders) and on adatoms' sites and magnetism (5 of 6 right, but not Co's site). The search can miss a lower path or minimum. A second one, with other random starts and twice the effort, moved 5 of 58 random cases' barriers by over 0.1 eV: one down by 0.4 eV (53%), and four up by 8 to 14%. Another learned potential led DFT to a barrier over 0.1 eV lower in 2 of 27 (by 4 to 5%), and to such a deeper minimum in 1 of 28 (by 7% of its binding). Cells about twice as large moved 10 barriers by 0.05 eV on average (1.5% of their mean, but 45% of the smallest), and their binding energies by up to 7%, though the cases that depend most on the k-mesh weren't among them. In 4 cases VASP, on the same structures, differed by up to 0.02 eV in the barrier (at most 8%) and up to 0.13 eV in the binding energy (29% of that one)."], "members": [{"member": "no defect", "note": "The finer k-mesh moved r²SCAN+rVV10's binding energy from 2.24 to 1.94 eV, so it probably depends on the cell's size too. On that mesh the guest leaves a band partly filled, which at this coverage costs an energy that a lone atom wouldn't pay. The finer k-mesh moved r²SCAN+rVV10's barrier from 3.07 to 3.50 eV, so it probably depends on the cell's size too. On that mesh the guest leaves a band partly filled, which at this coverage costs an energy that a lone atom wouldn't pay.", "r²SCAN+rVV10": 1.94, "HSE06+rVV10": 1.96, "rev-vdW-DF2": 2.24, "RPBE": 1.62}, {"member": "one Se vacancy in the upper face", "r²SCAN+rVV10": 2.94, "HSE06+rVV10": 3.08, "rev-vdW-DF2": 2.98, "RPBE": 2.34}, {"member": "two Se vacancies, one in each face and as close as they can be", "note": "The finer k-mesh moved r²SCAN+rVV10's binding energy from 3.02 to 3.56 eV, so it probably depends on the cell's size too. On that mesh the guest leaves a band partly filled, which at this coverage costs an energy that a lone atom wouldn't pay. The finer k-mesh moved r²SCAN+rVV10's barrier from 0.21 to 0.41 eV, so it probably depends on the cell's size too. On that mesh the guest leaves a band partly filled, which at this coverage costs an energy that a lone atom wouldn't pay. ", "r²SCAN+rVV10": 3.56, "HSE06+rVV10": 3.73, "rev-vdW-DF2": 3.21, "RPBE": 2.44}], "agreement": {"margin": 0.1, "all methods": {"on_each_member's_sign": {"agree": 3, "disagree": 0}, "on_each_pair's_order": {"disagree": 0, "too_close_to_tell": 1}}, "HSE06+rVV10 against r²SCAN+rVV10": {"on_each_member's_sign": {"agree": 3, "disagree": 0}, "on_each_pair's_order": {"agree": 3, "disagree": 0}, "mean_difference": 0.11, "mean_absolute_difference_as_percent_of_the_mean_size": 3.9, "mean_absolute_difference_in_changes_between_members_as_percent_of_their_mean_size": 9.3}, "rev-vdW-DF2 against r²SCAN+rVV10": {"on_each_member's_sign": {"agree": 3, "disagree": 0}, "on_each_pair's_order": {"agree": 3, "disagree": 0}, "mean_difference": -0.00333, "mean_absolute_difference_as_percent_of_the_mean_size": 8.2, "mean_absolute_difference_in_changes_between_members_as_percent_of_their_mean_size": 40.1}, "RPBE against r²SCAN+rVV10": {"on_each_member's_sign": {"agree": 3, "disagree": 0}, "on_each_pair's_order": {"disagree": 0, "too_close_to_tell": 1}, "mean_difference": -0.68, "mean_absolute_difference_as_percent_of_the_mean_size": 24.2, "mean_absolute_difference_in_changes_between_members_as_percent_of_their_mean_size": 49.4}}}]}